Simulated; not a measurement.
{"formula": "LiAu3ZrTe4", "space_group": "P-43m", "property": "orbital make-up of the electronic states", "method": {"name": "r²SCAN+rVV10, with Löwdin's projections of the states", "program": "our DFT code", "known_error": "In our tests on 61 crystals, our DFT code and VASP agreed within 0.05 eV on a centre and 1 point on a share nine times in ten, but another choice of orbitals often changes a share by 10 to 60% of itself, and typically moves a centre by 0.1 eV, or by 0.3 for an early metal's d and 0.7 for a metal's p."}, "notes": ["Our DFT code projects the states on free atoms' orbitals, made orthogonal by Löwdin's method, and our own script averages over energy, so counts and shares are approximate.", "A shell's centre is the mean energy of the middle 80% of its filled states, over all its element's atoms, and its marks are the means around their 10% and 90% points. Its count includes its share of the bonds, so a formally empty shell has one too.", "Energies are from the valence-band top, and states are counted down to −12 eV, or −17 for Zr 4d, Te 5s and Te 5p. A shell may have gaps between its marks, so its centre is a mean and needn't be a level. Weight in a distant band can pull a mark far out, and the centre too.", "The shares of the highest filled and the lowest empty state are means over any states that are degenerate with them. Those within 0.3 eV can differ, since a flatter band nearby can outweigh that state.", "These states are calculated without spin–orbit coupling, which would split Au 5d and Te 5p.", "The remaining notes are on the crystal's structure and ground state.", "Without spin–orbit coupling, a narrow gap in r²SCAN+rVV10 of a compound of Sb, Te, Hg or Tl can be too wide as well as too narrow."], "caution": "Some of these results are doubtful; see the notes after them.", "structure": {"cell": {"a": 6.351}, "sites": [["Li", "1a", 0, 0, 0], ["Au", "3c", 0, 0.5, 0.5], ["Zr", "1b", 0.5, 0.5, 0.5], ["Te", "4e", 0.2474, 0.2474, 0.2474]], "relaxed_in": "r²SCAN+rVV10", "starting_structure": "a calculated one from the Open Quantum Materials Database"}, "values": {"filled_shells": {"Au 5d": {"electrons_per_atom": 9.7, "centre_eV": -4.09, "lower_mark_eV": -5.2, "upper_mark_eV": -2.0}, "Zr 4d": {"electrons_per_atom": 3.1, "centre_eV": -2.61, "lower_mark_eV": null, "upper_mark_eV": -0.6}, "Te 5s": {"electrons_per_atom": 1.8, "centre_eV": -11.65, "lower_mark_eV": -12.0, "upper_mark_eV": -7.8}, "Te 5p": {"electrons_per_atom": 4.5, "centre_eV": -3.08, "lower_mark_eV": -5.4, "upper_mark_eV": -0.6}}, "shares_within_0.3_eV_of_the_valence_band_top_percent": {"Te 5p": 55, "Au 5d": 24, "Zr 4d": 16, "the rest": 4}, "shares_within_0.3_eV_of_the_conduction_band_bottom_percent": {"Zr 4d": 23, "Te 5s": 18, "Te 5p": 10, "Au 5d": 2, "the rest": 47}, "shares_of_the_highest_filled_state_percent": {"Te 5p": 43, "Zr 4d": 28, "Au 5d": 26, "the rest": 3}, "shares_of_the_lowest_empty_state_percent": {"Te 5s": 27, "Te 5p": 10, "Au 5d": 1, "the rest": 62}}, "ground_state": {"method": "r²SCAN+rVV10", "program": "our DFT code", "energy_above_hull_meV_per_atom": 55, "magnetic_order": "none"}, "notes_on_the_results": {"notes": ["Part of Zr 4d lies far down, among the s bands, which pull its lower mark down to −7.2 eV, so that isn't given as a value.", "The rest of the states lies in shells that aren't named, such as most elements' outer s, or in no orbital, as between the atoms. At the conduction-band bottom it is so large that the named shells are a poor description. Most metals' empty p shells aren't projected on, so their neighbours' counts and shares take in part of that weight."]}, "run_times": {"this_property": ["Our DFT code, r²SCAN+rVV10 single point with density of states (9 atoms, 4×4×4 k-mesh, 9×9×9 k-mesh for the density of states): 16 s on 16 vCPUs (Intel Xeon)."]}}